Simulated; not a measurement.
{"series": "Rh(CH2CHCH2)(CH2CHCH)* → Rh(CH2CHCH2)* + CH2CHCH* on RhAl(110)", "what_changes": "the layer that covers the face", "about": "These values are gathered from the members' own records, and the series may have further members that aren't given here. A pair of members is compared in the methods that have both. The methods disagree on it if two put it in opposite orders, each by more than any stated margin, and it's otherwise too close to tell if one is within that margin. Signs are counted likewise. A percentage is null where the mean size is within the margin. Agreement between methods doesn't show that they're right.", "quantities": [{"quantity": "the top above the reactants, in eV", "methods_and_checks": ["Plane-wave PAW DFT. rev-vdW-DF2 made the structures and vibrations, from starts that learned potentials proposed, and r²SCAN+rVV10, optB88-vdW and RPBE are single points on those structures. optB88-vdW is close kin to rev-vdW-DF2, so their agreement shows little. RPBE has no dispersion, so it binds large fragments too weakly, to the slab and to each other. A star marks what is adsorbed. Energies are electronic, with no zero-point energy unless they say so. PET-MAD ran with D3 dispersion. A covered cell keeps its whole layer, and no barrier to getting through that is counted. Against 15 barriers of small molecules on Ru, Rh, Ir and NiAl, derived from measurements (three are those of functionals that match molecular beams, one of them RPBE), the mean absolute error was 0.41 eV (46% of the mean size) in rev-vdW-DF2, 0.50 (55%) in r²SCAN+rVV10, 0.35 (39%) in optB88-vdW and 0.16 (18%) in RPBE. On average rev-vdW-DF2 put the 7 from the gas 0.56 eV (77%) too low, the 5 splittings on the surface 0.29 eV (31%) too low and the 3 recombinations 0.28 eV (22%) too high. In rev-vdW-DF2, 29 differences between them of over 0.2 eV (0.87 on average) were 58% off, and 86% had the right sign. So rev-vdW-DF2 missed our pass mark (0.2 eV and 25%, with differences under 50% off and 85% right in sign). RPBE met it. Trends between faces are barely tested. No measured case had a halogen, a precursor or a large ligand, or was on Mo or a silicide. That check is of clean faces. Among spectators only two values were checked, water's binding among O on Ru and CO's barrier to burning among O on Rh (with 0.44 of a layer, against the measured 0.5), and the mean absolute error was 0.18 eV (20% of the mean size) in rev-vdW-DF2, 0.33 (37%) in r²SCAN+rVV10, 0.18 (21%) in optB88-vdW and 0.27 (30%) in RPBE. These are too few for a pass."], "members": [{"member": "I*, 3 in the cell, or 3.0 a nm²", "note": "Its own record lists doubts.", "rev-vdW-DF2": 1.5, "r²SCAN+rVV10": 1.6, "optB88-vdW": 1.43, "RPBE": 1.47}, {"member": "Al*, 12 in the cell, or 11.9 a nm²", "rev-vdW-DF2": 0.3, "r²SCAN+rVV10": 0.34, "optB88-vdW": 0.3, "RPBE": 0.4}], "agreement": {"margin": 0.05, "all methods but RPBE": {"on_each_member's_sign": {"agree": 2, "disagree": 0}, "on_each_pair's_order": {"agree": 1, "disagree": 0}}, "all methods": {"on_each_member's_sign": {"agree": 2, "disagree": 0}, "on_each_pair's_order": {"agree": 1, "disagree": 0}}, "r²SCAN+rVV10 against rev-vdW-DF2": {"on_each_member's_sign": {"agree": 2, "disagree": 0}, "on_each_pair's_order": {"agree": 1, "disagree": 0}, "mean_difference": 0.07, "mean_absolute_difference_as_percent_of_the_mean_size": 7.8, "mean_absolute_difference_in_changes_between_members_as_percent_of_their_mean_size": 5.0}, "optB88-vdW against rev-vdW-DF2": {"on_each_member's_sign": {"agree": 2, "disagree": 0}, "on_each_pair's_order": {"agree": 1, "disagree": 0}, "mean_difference": -0.035, "mean_absolute_difference_as_percent_of_the_mean_size": 3.9, "mean_absolute_difference_in_changes_between_members_as_percent_of_their_mean_size": 5.8}, "RPBE against rev-vdW-DF2": {"on_each_member's_sign": {"agree": 2, "disagree": 0}, "on_each_pair's_order": {"agree": 1, "disagree": 0}, "mean_difference": 0.035, "mean_absolute_difference_as_percent_of_the_mean_size": 7.2, "mean_absolute_difference_in_changes_between_members_as_percent_of_their_mean_size": 10.8}}}]}